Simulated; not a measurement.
{"formula": "BaHg3Sb", "space_group": "I4mm", "property": "Bader charges", "method": {"name": "r²SCAN+rVV10, with Bader's analysis of the density", "program": "our DFT code", "known_error": "In our tests on over 100 crystals, our DFT code's and VASP's mean charges of an element differed by 0.01 e in the median, and by about 0.3 e at most, in perchlorates, where our DFT code's match a calculation with all the electrons."}, "notes": ["Sites are numbered by element in the order of the structure's list, and are given only where an element's atoms differ by 0.05 e or more.", "A Bader charge is not an oxidation state: in a salt it's usually smaller, and in an alloy it also counts how the atoms share the space.", "Our own script averages the atoms' charges, and gives any maximum of the density on a bond between two like atoms of a non-metal or metalloid to those atoms.", "Electrons between the atoms, as in an electride, count as an atom's unless the density has a maximum there.", "The values leave out spin–orbit coupling."], "structure": {"cell": {"a": 4.899, "c": 12.259}, "sites": [["Ba", "2a", 0, 0, 0], ["Hg", "2a", 0, 0, 0.3849], ["Hg", "4b", 0, 0.5, 0.2646], ["Sb", "2a", 0, 0, 0.6133]], "relaxed_in": "r²SCAN+rVV10", "starting_structure": "a calculated one from the Alexandria database"}, "values": {"mean_charges_e": {"Ba": 1.37, "Hg": -0.27, "Sb": -0.56}, "charges_of_unlike_sites_e": {"Hg1": -0.33, "Hg2": -0.24}, "mean_basin_volumes_Å3": {"Ba": 29.4, "Hg": 27.6, "Sb": 34.9}}, "ground_state": {"method": "r²SCAN+rVV10", "program": "our DFT code", "energy_above_hull_meV_per_atom": 0, "magnetic_order": "none"}, "notes_on_the_results": {"notes": ["The remaining notes are on the crystal's structure and ground state.", "The crystal's relaxation began in space group Imm2 with 5 atoms in the primitive cell, and ended within 0.03 Å of the higher symmetry of space group I4mm."]}, "run_times": {"this_property": ["Our DFT code, r²SCAN+rVV10 single point with Bader charges (5 atoms, 576 k-points): 28 s on 4 vCPUs (Intel Xeon)."]}}